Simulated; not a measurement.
{"formula": "C13H22SSi2", "space_group": "P-1", "property": "spin–orbit splittings at the band edges", "method": {"name": "r²SCAN with spin–orbit coupling", "program": "dft", "known_error": "In our tests on 11 semiconductors with no atom heavier than tellurium, r²SCAN's split-off energies were typically 5% under the measured ones (in Carrier and Wei, arXiv:cond-mat/0403409), while its gaps are usually too narrow, and its spin splittings have had only one test against measurement (Sakano et al., arXiv:1205.3005)."}, "notes": ["The bands, and so the gap, were made self-consistent with spin–orbit coupling, with no atom moved.", "The crystal has an inversion, which with time reversal keeps every level twofold, so no band's spins are split.", "Coordinates of k are in the reciprocal axes of the conventional cell.", "The remaining notes are on the crystal's structure and ground state.", "In a crystal of molecules, the gap in r²SCAN+rVV10 was typically 35 to 45% narrower than by G₀W₀ in our tests."], "caution": "The crystal's structure or ground state is in some doubt; see the notes after the results.", "values": {"r²SCAN_gap_without_the_coupling_eV": 2.22, "r²SCAN_gap_with_the_coupling_eV": 2.22, "valence_top_at": "near k = (0.42, 0.33, −0.29)", "conduction_bottom_at": "zone-boundary point k = (0, 0.5, 0)", "valence_spin_splitting_meV": 0, "valence_spin_splitting_coefficient_α_eV_Å": 0, "conduction_spin_splitting_meV": 0, "conduction_spin_splitting_coefficient_α_eV_Å": 0}, "structure": {"cell": {"a": 7.26, "b": 9.185, "c": 11.915, "alpha": 91.41, "beta": 96.92, "gamma": 100.42}, "sites": [["Si", "2i", 0.0922, 0.121, 0.3371], ["Si", "2i", 0.3137, 0.7085, 0.0412], ["C", "2i", 0.1387, 0.8346, 0.0448], ["C", "2i", 0.1572, 0.9783, 0.6992], ["C", "2i", 0.1166, 0.2487, 0.4617], ["C", "2i", 0.1509, 0.3332, 0.5452], ["C", "2i", 0.1424, 0.3915, 0.7434], ["C", "2i", 0.1666, 0.2335, 0.2174], ["C", "2i", 0.1942, 0.4324, 0.6402], ["C", "2i", 0.1872, 0.4851, 0.8407], ["C", "2i", 0.2535, 0.9873, 0.376], ["C", "2i", 0.2291, 0.5681, 0.9254], ["C", "2i", 0.3493, 0.6214, 0.1797], ["C", "2i", 0.3299, 0.6216, 0.4764], ["C", "2i", 0.4552, 0.1879, 0.9922], ["H", "2i", 0.002, 0.2279, 0.9478], ["H", "2i", 0.1818, 0.9144, 0.1169], ["H", "2i", 0.1293, 0.8975, 0.9684], ["H", "2i", 0.1666, 0.049, 0.7757], ["H", "2i", 0.0699, 0.3094, 0.1944], ["H", "2i", 0.2164, 0.5694, 0.2078], ["H", "2i", 0.191, 0.6295, 0.4338], ["H", "2i", 0.2071, 0.049, 0.6327], ["H", "2i", 0.065, 0.2798, 0.7492], ["H", "2i", 0.2511, 0.8989, 0.7172], ["H", "2i", 0.1667, 0.1622, 0.1428], ["H", "2i", 0.2141, 0.927, 0.45], ["H", "2i", 0.2469, 0.9052, 0.3068], ["H", "2i", 0.4226, 0.7063, 0.2439], ["H", "2i", 0.4297, 0.723, 0.4666], ["H", "2i", 0.3086, 0.2984, 0.2389], ["H", "2i", 0.3531, 0.262, 0.9914], ["H", "2i", 0.3796, 0.5279, 0.4405], ["H", "2i", 0.4376, 0.5375, 0.1752], ["H", "2i", 0.4003, 0.0446, 0.3949], ["H", "2i", 0.3993, 0.0966, 0.9298], ["H", "2i", 0.4689, 0.1416, 0.0757], ["S", "2i", 0.3257, 0.6103, 0.6269]], "relaxed_in": "r²SCAN+rVV10", "starting_structure": "a measured one from the Crystallography Open Database"}, "ground_state": {"method": "r²SCAN+rVV10", "program": "dft", "energy_above_hull_meV_per_atom": 195, "magnetic_order": "none"}, "notes_on_the_results": {"notes": ["Without the coupling, neither edge is a threefold level that lies clear of the other bands, so no split-off energy is given.", "The remaining notes are on the crystal's structure and ground state.", "The crystal's relaxation moved far from the starting structure.", "Its volume ends 8% smaller than in the measured structure from which it began. The calculation leaves out thermal and zero-point expansion."]}, "run_times": {"this_property": ["r²SCAN single point, 2 runs (76 atoms): 17 s (18 k-points) and 26 s (60 k-points) on 16 vCPUs (Intel Xeon).", "r²SCAN single point with band energies, 2 runs (76 atoms, 18 k-points): 23 s (bands at 30 k-points) and 34 s (bands at 67 k-points) on 16 vCPUs (Intel Xeon).", "r²SCAN+SOC single point with band energies (76 atoms, 18 k-points, with a search for the band edges over many further k-points): 43 s on 16 vCPUs (Intel Xeon).", "Together these used 38 vCPU-minutes."]}}